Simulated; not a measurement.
{"material": "amorphous SiO₂/largely crystalline HfO₂ with an oxide layer of 75% Nb and 25% Ac", "family": "dipole layers between amorphous silica and largely crystalline hafnia", "design": {"dopant": "Ac", "codopant": "Nb", "share": 75}, "added_cations_1e14_per_cm2": {"Ac": 1.81, "Nb": 5.44}, "method": "Learned potentials made this structure. NEP89 quenched the two films, and PET-MAD relaxed them, and then, with every mass set to 25 u, melted the middle of the stack at 5000 K, held it at 3200 K for 4.5 ps, cooled it to 1400 K in 9 ps and then to 100 K, and relaxed it. r²SCAN at 500 eV (PAW, Γ point, dipole correction) then relaxed it for up to 12 steps, towards 0.12 eV/Å. Atoms tagged 0 stayed where the potentials put them, and those tagged 2 moved as one body. The undoped stacks' and crystalline oxides' values were calculated beforehand in the DFT code, with the same PAW files. A threshold shift is the vacuum step of a blank, which is the same stack with a layer of HfO₂, less this stack's.", "check_against_measurements": "This method missed its check: for six elements, differences between mean shifts were 0.32 V off, where 0.25 was allowed and predicting no change gives 0.44. That supports a large change's direction, and not its size. The other quantities are unchecked. No measured shift was compared for Ac. No measured shift was compared for Nb.", "limits": "There is no silicon channel, gate metal or fixed charge, and the layer was put at the interface by hand. The potentials have no explicit long-range electrostatics. PET-MAD's energies favour large dipoles more than r²SCAN's do, so it probably exaggerates differences between layers. The slab's free faces can set its gap. The melt's height is fixed by an assumed volume for each oxide, which the added thickness mostly repeats.", "note": "This is one small glass. Its step scatters from glass to glass by 0.6 to 1.2 V, depending on the layer, so only the mean of many is a prediction. A state's shares are as the DFT code divides it among the atoms, and another division would give other shares.", "zero_of_the_shifts": "The blank only adds HfO₂ to HfO₂, which should shift nothing, yet its vacuum step lies 0.26 ± 0.05 V from that of the stack with no layer, for an unknown cause. So the zero of these shifts is unsure by about that much, and those from the blank were mostly more negative than the measured ones. This layer's mean shift is negative from the blank and positive from the stack with no layer, so the calculation doesn't show which way it moves a threshold.", "threshold_shift_of_all_cells_V": {"mean": -0.181, "standard_error": 0.074, "cells": 128, "mean_from_the_stack_with_no_layer": 0.084}, "r2SCAN": {"vacuum_step_hafnia_less_silica_eV": -0.941, "slab_gap_eV": 3.391, "highest_filled_state_shares": {"O": 0.96, "Si": 0.0, "Hf": 0.04, "Nb": 0.0, "Ac": 0.0}, "lowest_empty_state_shares": {"O": 0.32, "Si": 0.0, "Hf": 0.05, "Nb": 0.63, "Ac": 0.0}, "threshold_shift_V": -0.699, "largest_force_left_eV_per_angstrom": 0.117, "dopants": {"Ac": {"effective_coordination_number": 6.58, "oxygen_bond_angstrom": 2.591, "share_of_its_oxygens_on_Si": 0.36, "share_of_its_oxygens_on_Hf": 0.5}, "Nb": {"effective_coordination_number": 4.91, "oxygen_bond_angstrom": 1.935, "share_of_its_oxygens_on_Si": 0.15, "share_of_its_oxygens_on_Hf": 0.69}}, "Si_O_Si_bridges": 43, "oxygens_on_one_Si": 10, "O_O_bonds": 0}, "HSE06_on_that_structure": {"vacuum_step_hafnia_less_silica_eV": -1.028, "slab_gap_eV": 4.531}, "structure_from_the_learned_potentials": {"cell_angstrom": [10.5, 10.5, 30.0], "elements": "O O Si O Si O Si O O O O Si O Si O O Si O O O O O O Si O O O O Si O O O Si Si Si O O Si O O Si O Si O O Si Si O O Si O Si Si O Si Si O O O O O O O O O O O Si O O Si Si O O Hf Hf O O O Hf Hf O O O O Hf Hf O Hf O Hf Hf O O O O O O O Hf Hf O O O O O O O O O Hf Hf O O O Hf Hf O O Hf O Hf O O O O Hf O Hf Hf O Hf Hf O O O O O Hf O Hf O O O O O O O Nb O O O Nb O O O O O Nb O O Nb Ac Ac O O O O Nb Nb", "tags": "00001100111011010101000000110000100001011011001110101111010001100100101011122122111212212221211121221111211112211212122221222111222112221212122111111111111111111111111111", "positions_angstrom": [[2.664, 7.051, 7.583], [5.564, 3.476, 8.055], [6.219, 0.589, 7.085], [2.446, 10.055, 8.995], [5.221, 2.451, 11.466], [7.744, 10.26, 10.69], [6.163, 3.412, 6.554], [1.375, 8.033, 5.55], [5.336, 5.633, 12.116], [6.687, 6.808, 10.212], [8.688, 9.93, 16.16], [8.824, 4.387, 7.372], [7.564, 6.957, 20.777], [5.838, 4.56, 13.21], [7.292, 1.156, 8.197], [0.395, 7.06, 12.503], [5.41, 6.345, 6.061], [4.094, 6.955, 10.01], [6.736, 7.254, 5.751], [10.45, 0.117, 9.828], [0.376, 8.959, 7.802], [8.032, 5.595, 8.052], [9.531, 3.603, 8.612], [0.558, 3.048, 8.634], [3.46, 4.846, 8.633], [6.916, 9.828, 6.35], [6.387, 3.272, 12.339], [5.951, 1.495, 10.411], [0.179, 8.973, 6.204], [4.008, 6.889, 5.367], [3.392, 2.081, 8.655], [5.607, 4.732, 5.737], [1.007, 7.807, 13.858], [7.649, 8.38, 6.542], [3.836, 6.4, 8.51], [9.908, 4.815, 6.232], [5.872, 1.86, 6.088], [10.093, 1.485, 10.594], [5.21, 6.528, 7.659], [0.893, 8.322, 10.309], [10.232, 10.204, 15.606], [7.77, 8.082, 8.153], [5.322, 6.904, 11.093], [9.253, 6.873, 10.147], [9.162, 8.438, 5.905], [3.307, 0.58, 8.032], [7.933, 6.819, 9.163], [9.796, 0.956, 12.113], [0.124, 8.955, 14.598], [0.934, 4.253, 6.126], [0.884, 10.219, 16.826], [4.21, 3.451, 8.918], [7.386, 1.093, 9.824], [1.168, 6.496, 14.814], [0.938, 9.501, 9.208], [8.574, 10.231, 12.116], [0.987, 2.714, 5.505], [4.475, 3.526, 10.514], [1.383, 4.032, 7.656], [1.86, 5.415, 5.493], [4.829, 0.07, 7.781], [0.715, 2.629, 10.221], [8.611, 2.071, 10.236], [2.594, 0.757, 6.577], [7.766, 3.491, 6.573], [4.702, 3.939, 14.258], [0.278, 0.039, 5.697], [2.464, 6.873, 5.963], [9.258, 8.793, 12.003], [0.528, 1.597, 7.886], [10.17, 7.729, 11.2], [1.073, 1.298, 6.356], [7.822, 0.151, 13.45], [10.18, 5.369, 18.948], [2.862, 0.142, 16.649], [2.444, 8.71, 24.213], [0.974, 8.713, 22.819], [2.401, 3.461, 20.097], [8.945, 8.721, 22.612], [2.446, 1.708, 24.212], [8.592, 8.766, 20.533], [10.082, 10.466, 20.947], [3.63, 5.38, 16.378], [1.299, 10.462, 24.633], [2.783, 2.161, 16.238], [2.445, 5.206, 24.21], [10.362, 3.46, 23.097], [2.474, 1.016, 18.577], [7.699, 5.212, 24.197], [3.743, 6.959, 24.582], [5.108, 6.961, 23.107], [3.417, 1.677, 20.429], [3.742, 10.46, 24.588], [10.008, 3.482, 20.985], [10.473, 3.965, 15.802], [9.862, 4.428, 13.149], [8.945, 1.711, 22.615], [1.962, 3.409, 13.74], [0.977, 5.209, 22.814], [5.106, 10.46, 23.109], [0.757, 7.049, 19.382], [5.854, 9.295, 14.631], [4.806, 10.358, 20.727], [7.53, 3.502, 20.595], [3.691, 8.714, 22.627], [4.835, 3.481, 20.969], [10.055, 6.967, 21.012], [2.274, 6.893, 20.815], [4.907, 1.891, 19.063], [6.22, 8.712, 22.813], [5.109, 3.46, 23.106], [3.421, 5.154, 20.548], [4.452, 8.033, 18.899], [6.223, 1.709, 22.82], [6.958, 8.672, 19.117], [10.364, 6.961, 23.095], [3.359, 8.683, 20.54], [8.996, 6.964, 24.565], [6.552, 10.459, 24.631], [7.698, 8.712, 24.198], [8.948, 5.213, 22.612], [0.797, 10.376, 19.263], [1.298, 3.461, 24.633], [8.994, 10.464, 24.575], [3.695, 1.708, 22.626], [4.915, 6.964, 20.999], [3.464, 2.258, 14.306], [10.242, 1.623, 18.914], [7.7, 1.71, 24.202], [10.36, 10.464, 23.1], [3.743, 3.456, 24.582], [6.184, 0.183, 19.186], [8.87, 1.809, 20.427], [6.223, 5.212, 22.812], [6.553, 3.464, 24.628], [1.301, 6.958, 24.628], [6.742, 1.687, 15.327], [8.993, 3.462, 24.568], [8.838, 5.177, 20.472], [3.694, 5.207, 22.626], [5.563, 5.115, 15.962], [0.976, 1.712, 22.818], [6.554, 6.963, 24.626], [7.366, 1.84, 18.867], [9.966, 8.688, 19.037], [4.248, 1.753, 12.506], [5.749, 10.366, 17.196], [2.261, 6.007, 18.397], [4.346, 8.424, 13.861], [2.24, 10.46, 20.803], [3.502, 0.222, 14.756], [6.1, 3.769, 17.294], [6.149, 6.892, 19.402], [7.619, 0.073, 20.638], [6.914, 4.992, 14.341], [3.27, 8.505, 16.354], [2.459, 8.404, 13.479], [4.72, 6.84, 14.522], [6.142, 3.488, 19.2], [4.797, 5.218, 19.126], [10.247, 1.165, 14.988], [6.886, 10.433, 15.675], [8.617, 2.516, 14.01], [1.193, 3.402, 17.902], [5.669, 6.742, 17.205], [5.072, 8.184, 12.089], [7.269, 5.33, 19.011], [2.014, 8.692, 18.939], [3.647, 6.998, 17.376], [0.705, 4.686, 14.294]]}, "structure_after_r2SCAN": {"cell_angstrom": [10.5, 10.5, 30.0], "elements": "O O Si O Si O Si O O O O Si O Si O O Si O O O O O O Si O O O O Si O O O Si Si Si O O Si O O Si O Si O O Si Si O O Si O Si Si O Si Si O O O O O O O O O O O Si O O Si Si O O Hf Hf O O O Hf Hf O O O O Hf Hf O Hf O Hf Hf O O O O O O O Hf Hf O O O O O O O O O Hf Hf O O O Hf Hf O O Hf O Hf O O O O Hf O Hf Hf O Hf Hf O O O O O Hf O Hf O O O O O O O Nb O O O Nb O O O O O Nb O O Nb Ac Ac O O O O Nb Nb", "tags": "00001100111011010101000000110000100001011011001110101111010001100100101011122122111212212221211121221111211112211212122221222111222112221212122111111111111111111111111111", "positions_angstrom": [[2.664, 7.051, 7.583], [5.564, 3.476, 8.055], [6.219, 0.589, 7.085], [2.446, 10.055, 8.995], [5.221, 2.339, 11.388], [7.765, 10.215, 10.686], [6.163, 3.412, 6.554], [1.375, 8.033, 5.55], [5.408, 5.543, 12.016], [6.704, 6.815, 10.189], [8.725, 9.79, 16.091], [8.824, 4.387, 7.372], [7.583, 6.736, 20.573], [5.885, 4.44, 13.079], [7.292, 1.156, 8.197], [0.393, 6.911, 12.425], [5.41, 6.345, 6.061], [4.098, 6.939, 10.004], [6.736, 7.254, 5.751], [10.462, 0.091, 9.826], [0.376, 8.959, 7.802], [8.032, 5.595, 8.052], [9.531, 3.603, 8.612], [0.558, 3.048, 8.634], [3.46, 4.846, 8.633], [6.916, 9.828, 6.35], [6.414, 3.134, 12.231], [5.929, 1.395, 10.318], [0.179, 8.973, 6.204], [4.008, 6.889, 5.367], [3.392, 2.081, 8.655], [5.607, 4.732, 5.737], [1.026, 7.662, 13.78], [7.649, 8.38, 6.542], [3.836, 6.4, 8.51], [9.908, 4.815, 6.232], [5.872, 1.86, 6.088], [10.096, 1.459, 10.59], [5.21, 6.528, 7.659], [0.931, 8.275, 10.278], [10.263, 10.06, 15.506], [7.77, 8.082, 8.153], [5.341, 6.868, 11.07], [9.281, 6.828, 10.089], [9.162, 8.438, 5.905], [3.307, 0.58, 8.032], [7.941, 6.813, 9.149], [9.794, 0.905, 12.097], [0.129, 8.81, 14.491], [0.934, 4.253, 6.126], [0.962, 10.03, 16.674], [4.21, 3.451, 8.918], [7.403, 1.041, 9.813], [1.182, 6.349, 14.727], [0.951, 9.482, 9.209], [8.619, 10.154, 12.095], [0.987, 2.714, 5.505], [4.475, 3.474, 10.508], [1.383, 4.032, 7.656], [1.86, 5.415, 5.493], [4.829, 0.07, 7.781], [0.714, 2.608, 10.212], [8.613, 2.034, 10.224], [2.594, 0.757, 6.577], [7.766, 3.491, 6.573], [4.731, 3.81, 14.102], [0.278, 0.039, 5.697], [2.464, 6.873, 5.963], [9.32, 8.732, 11.946], [0.528, 1.597, 7.886], [10.205, 7.654, 11.146], [1.073, 1.298, 6.356], [7.875, -0.013, 13.456], [10.224, 5.155, 18.704], [2.983, -0.042, 16.48], [2.448, 8.483, 23.966], [0.978, 8.486, 22.573], [2.428, 3.244, 19.851], [8.948, 8.494, 22.366], [2.45, 1.481, 23.966], [8.62, 8.546, 20.287], [10.094, 10.237, 20.699], [3.674, 5.194, 16.223], [1.302, 10.234, 24.387], [2.876, 1.977, 16.088], [2.449, 4.979, 23.964], [10.366, 3.232, 22.85], [2.51, 0.815, 18.381], [7.703, 4.984, 23.95], [3.747, 6.732, 24.336], [5.112, 6.733, 22.86], [3.427, 1.463, 20.19], [3.746, 10.232, 24.341], [10.013, 3.253, 20.733], [10.452, 3.841, 15.482], [9.925, 4.242, 12.857], [8.949, 1.483, 22.368], [2.021, 3.275, 13.576], [0.981, 4.982, 22.567], [5.11, 10.233, 22.863], [0.784, 6.829, 19.151], [5.907, 9.092, 14.534], [4.817, 10.134, 20.497], [7.538, 3.284, 20.36], [3.694, 8.487, 22.38], [4.848, 3.267, 20.724], [10.068, 6.746, 20.762], [2.275, 6.702, 20.613], [4.943, 1.668, 18.848], [6.224, 8.484, 22.567], [5.113, 3.232, 22.86], [3.429, 4.956, 20.29], [4.492, 7.831, 18.687], [6.226, 1.481, 22.574], [7.013, 8.439, 18.871], [10.368, 6.734, 22.849], [3.368, 8.473, 20.309], [8.999, 6.736, 24.318], [6.556, 10.231, 24.385], [7.701, 8.485, 23.952], [8.952, 4.985, 22.365], [0.822, 10.154, 19.006], [1.302, 3.233, 24.387], [8.998, 10.236, 24.329], [3.698, 1.48, 22.38], [4.93, 6.733, 20.762], [3.5, 2.126, 14.164], [10.256, 1.383, 18.672], [7.704, 1.482, 23.956], [10.364, 10.236, 22.853], [3.746, 3.229, 24.336], [6.202, -0.04, 18.964], [8.884, 1.568, 20.178], [6.226, 4.984, 22.566], [6.557, 3.237, 24.381], [1.305, 6.731, 24.382], [6.692, 1.526, 15.209], [8.997, 3.235, 24.321], [8.867, 4.956, 20.222], [3.698, 4.979, 22.38], [5.609, 4.944, 15.811], [0.98, 1.484, 22.571], [6.558, 6.735, 24.38], [7.4, 1.599, 18.63], [10.001, 8.461, 18.798], [4.257, 1.583, 12.384], [5.691, 10.165, 16.999], [2.356, 5.777, 18.262], [4.332, 8.28, 13.853], [2.244, 10.226, 20.57], [3.539, 0.044, 14.582], [6.123, 3.555, 17.101], [6.195, 6.673, 19.19], [7.632, -0.162, 20.417], [6.976, 4.818, 14.217], [3.352, 8.316, 16.092], [2.464, 8.232, 13.347], [4.757, 6.655, 14.402], [6.15, 3.267, 18.992], [4.868, 4.997, 18.921], [10.288, 1.029, 14.914], [6.935, 10.279, 15.515], [8.631, 2.464, 13.987], [1.186, 3.173, 17.643], [5.701, 6.559, 17.032], [5.08, 8.111, 12.075], [7.334, 5.127, 18.769], [2.062, 8.455, 18.666], [3.669, 6.818, 17.182], [0.737, 4.577, 14.015]]}, "run_times": ["melt and quench of 2 cells with the learned potential PET-MAD, 64 runs (170 atoms): 3,037 to 6,193 s each on 4 vCPUs (AMD EPYC, Intel Xeon).", "r²SCAN relaxation, 128 runs (170 atoms): 350 to 2,711 s each on 16 vCPUs (AMD EPYC, Intel Xeon).", "HSE06 single point, 4 runs (170 atoms): 1,071 to 3,193 s each on 16 vCPUs (AMD EPYC, Intel Xeon)."]}